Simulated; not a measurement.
{"formula": "Ti6Co16Si7", "space_group": "Fm-3m", "property": "Bader charges", "method": {"name": "r²SCAN, with Bader's analysis of the density", "program": "our DFT code", "known_error": "In our tests on over 100 crystals, our DFT code's and VASP's mean charges of an element differed by 0.01 e in the median, and by about 0.3 e at most, in perchlorates, where our DFT code's match a calculation with all the electrons."}, "notes": ["Sites are numbered by element in the order of the structure's list, and are given only where an element's atoms differ by 0.05 e or more.", "A Bader charge is not an oxidation state: in a salt it's usually smaller, and in an alloy it also counts how the atoms share the space.", "Our own script averages the atoms' charges, and gives any maximum of the density on a bond between two like atoms of a non-metal or metalloid to those atoms.", "Electrons between the atoms, as in an electride, count as an atom's unless the density has a maximum there.", "The remaining notes are on the crystal's structure and ground state.", "r²SCAN puts the magnetic metals Cr, Fe and Co too low in energy beside many of their compounds, so one that has been made can seem unstable, most of all where that element is among its competing phases.", "r²SCAN can give a metal moments that are too large, or that the real one lacks, and can choose the wrong order."], "values": {"mean_charges_e": {"Ti": 1.39, "Co": -0.56, "Si": 0.09}, "charges_of_unlike_sites_e": {"Co1": -0.39, "Co2": -0.73, "Si1": 0.37, "Si2": 0.04}, "mean_basin_volumes_Å3": {"Ti": 10.8, "Co": 12.1, "Si": 11.5}}, "structure": {"cell": {"a": 11.077}, "sites": [["Ti", "24e", 0.2938, 0, 0], ["Co", "32f", 0.1188, 0.1188, 0.1188], ["Co", "32f", 0.3292, 0.3292, 0.3292], ["Si", "4a", 0, 0, 0], ["Si", "24d", 0, 0.25, 0.25]], "relaxed_in": "r²SCAN", "starting_structure": "a calculated one from the Materials Project"}, "ground_state": {"method": "r²SCAN", "program": "our DFT code", "energy_above_hull_meV_per_atom": 69, "magnetic_order": "antiferromagnetic"}, "run_times": {"this_property": ["Our DFT code, r²SCAN single point with Bader charges (29 atoms, 7×7×7 k-mesh, spin-polarised): 1.7 min on 16 vCPUs (AMD EPYC)."]}}